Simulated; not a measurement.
{"formula": "Pb7SnTe8", "space_group": "Fm-3m", "property": "large polarons", "method": {"name": "r²SCAN+rVV10, by Fröhlich's model and Feynman's solution of it, from the band masses, the Born charges and the vibrations at Γ, with the response to a field in r²SCAN", "program": "dft", "known_error": "In our tests on six simple semiconductors and halides, the electrons' coupling lay within 20% of the value that follows from measurements in five (listed by Devreese, arXiv:cond-mat/0004497) and was half of it in CuCl (whose measured phonon we took from memory), and holes, edges of d or f bands and compounds of Pb, Bi or Po weren't tested."}, "notes": ["Spin–orbit coupling is left out. Where the edge is made of the p, d or f levels of Pb or Sn or Te, it can change a mass severalfold, and the other values change with the mass.", "Masses are in electron masses, at the polar phonons' energy from each band edge, and α is the Fröhlich coupling. The model leaves out short-range forces, which can trap a carrier whatever its α.", "The remaining notes are on the crystal's structure and ground state.", "Without spin–orbit coupling, the gap in r²SCAN+rVV10 of a compound of Pb, Bi or Po can be far wider than the real one, as it is in PbTe and Bi₂Te₃.", "With spin–orbit coupling a gap in r²SCAN+rVV10 is usually too narrow, so it needn't be nearer the real one than the gap without."], "caution": "Some of these results are doubtful; see the notes after them.", "structure": {"cell": {"a": 12.943}, "sites": [["Pb", "4a", 0, 0, 0], ["Pb", "24d", 0, 0.25, 0.25], ["Sn", "4b", 0.5, 0.5, 0.5], ["Te", "8c", 0.25, 0.25, 0.25], ["Te", "24e", 0.2527, 0, 0]], "relaxed_in": "r²SCAN+rVV10", "starting_structure": "an ordered model of a disordered alloy, made by putting other elements into a structure from the Materials Project or the Crystallography Open Database and relaxing it with the learned potential PET-OMat"}, "values": {"electron_frohlich_coupling": 0.458, "electron_polaron_binding_meV": 6.5, "electron_polaron_mass_m_e": 0.16, "hole_frohlich_coupling": 0.318, "hole_polaron_binding_meV": 4.5, "hole_polaron_mass_m_e": 0.076, "mean_longitudinal_polar_phonon_meV": 14}, "ground_state": {"method": "r²SCAN+rVV10", "program": "dft", "energy_above_hull_meV_per_atom": 2, "magnetic_order": "none"}, "notes_on_the_results": {"notes": ["ε∞ is 25.48 and ε₀ is too large to be sure of, and 1/ε∞ − 1/ε₀, as a mean over directions, is 0.0381. The longitudinal polar modes that screen most lie at about 15 meV.", "Electrons: the conductivity mass is 0.15, and α uses ⟨√m⟩² = 0.15, over 4 bands. Summed over the polar modes, α is 0.46, and with a mean phonon of 14 meV the length √(ħ/2mω) is 42.6 Å. The polaron is bound by 6.5 meV, and its mass is 0.16.", "Holes: the conductivity mass is 0.072, and α uses ⟨√m⟩² = 0.072. Summed over the polar modes, α is 0.32, and with a mean phonon of 14 meV the length √(ħ/2mω) is 61.2 Å. The polaron is bound by 4.5 meV, and its mass is 0.076.", "The lowest vibration at Γ, at 17 cm⁻¹, is too near zero to tell whether the crystal would distort.", "With so narrow a calculated gap, ε∞ and a light band's mass can be far off, and the polarons' values with them.", "Spin–orbit coupling closes the gap in r²SCAN+rVV10, so these values, which leave it out, may be far off."]}, "run_times": {"this_property": ["r²SCAN+rVV10 finite-difference Γ-point phonons with their ground state, 2 runs (16 atoms): 50 s (4×4×4 k-mesh) and 4.8 min (7×7×7 k-mesh) on 16 vCPUs (AMD EPYC).", "r²SCAN DFPT permittivity and Born charges with their ground state (16 atoms, 4×4×4 k-mesh, 7×7×7 k-mesh for the density and further k-points of its own for the field's response): 75 s on 16 vCPUs (AMD EPYC).", "r²SCAN+rVV10 single point with band energies (16 atoms, 4×4×4 k-mesh, bands at 49 k-points): 10 s on 16 vCPUs (AMD EPYC).", "Together these used 1.9 vCPU-hours."]}}